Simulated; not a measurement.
{"step": "CH3CHCH2* → CH3CHCH* + H*", "face": "CoAl(110)", "about": "Part of a network of reactions for the thermal atomic layer deposition of CoAl on itself. The slab was cut from the crystal at rev-vdW-DF2's lattice (a = 2.839 Å), and is 6.2 Å thick, with its lowest 50% of atoms held and Al and Co outermost. It's the face that NiAl and RhAl have lowest in rev-vdW-DF2, and its surface energy is 5% above that of CoAl's own lowest, (210), at the middle of the film's range of chemical potentials. In rev-vdW-DF2's tests of this slab with Cl, CO and an adatom, a finer k-mesh than the energies' moved an energy of adsorption by up to 0.02 eV (0.8%), a wider cell (where the site was the same) by 0.006 eV (0.3%), and more held layers by 0.04 eV (1.9%), where the percentages are of those energies' mean size. The clean slab has no moment in rev-vdW-DF2, but r²SCAN+rVV10 has a magnetic state that is 41 meV an atom lower, which isn't used.", "method": "Plane-wave PAW DFT in our DFT code. rev-vdW-DF2 made the structures and vibrations, from starts that learned potentials proposed, and r²SCAN+rVV10, optB88-vdW and RPBE are single points on those structures. optB88-vdW is close kin to rev-vdW-DF2, so their agreement shows little, and RPBE has no dispersion, so it binds large fragments too weakly. A star marks what is adsorbed. Each fragment is alone in its cell on a clean face, where a film that grows is crowded and rough. Energies are electronic, with no zero-point energy unless they say so. The slab is Al32Co32, with its lowest 32 atoms held, in a cell of 0.91 nm² by 22.5 Å, with a dipole correction. Its k-mesh is 2×2 shifted for structures and 3×3 shifted for energies, which are extrapolated from a Gaussian smearing of 0.2 eV. Each energy had a search for lower electronic states. rev-vdW-DF2's also tested for a magnet, and the other methods have spin only where it found one. Wavenumbers are with the slab held still, so by the reduced mass the stretch of a bond to one of its atoms is too low, by up to about half where that atom is much the lighter. Reactants and products are each at their lowest found, and apart, from runs that aren't among those timed here. Free molecules and solids were relaxed in rev-vdW-DF2 too, in cells and meshes of their own, and each method has one cutoff for them and the slab. Atoms count as bonded within 1.22 times the sum of their covalent radii plus 0.1 Å, and hollows of different stacking aren't told apart.", "search": "The learned potential PET-MAD began 18 scans and 40 guesses with the bonds half made, and refined the lowest, which it also tried at 24 other places. Another learned potential climbed from 32 copies of the lowest tops. DFT tried 2 of the lowest paths, and a lower one may exist. Moves between sites and conformers are taken to be faster than the step. One calculator jumped between all these structures, which is the likely cause of any warning on its trajectory's energy.", "known_errors": ["Against 15 barriers of small molecules on Ru, Rh, Ir and NiAl, derived from measurements (three are those of functionals that match molecular beams, one of them RPBE), the mean absolute error was 0.41 eV (46% of the mean size) in rev-vdW-DF2, 0.50 (55%) in r²SCAN+rVV10, 0.35 (39%) in optB88-vdW and 0.16 (18%) in RPBE. On average rev-vdW-DF2 put the 7 from the gas 0.56 eV (77%) too low, the 5 splittings on the surface 0.29 eV (31%) too low and the 3 recombinations 0.28 eV (22%) too high. In rev-vdW-DF2, 29 differences between them of over 0.2 eV (0.87 on average) were 58% off, and 86% had the right sign. So rev-vdW-DF2 missed our pass mark (0.2 eV and 25%, with differences under 50% off and 85% right in sign). RPBE met it. Trends between faces are barely tested. No measured case had a halogen, a precursor or a large ligand, or was on Mo or a silicide.", "A random 162 steps were searched again on PET-MAD alone, about three times as hard and from another seed. In rev-vdW-DF2 its top was over 0.1 eV lower (about 14% of a typical barrier) in 24, and that much higher in 11. Only 10 of the lower ones were converged saddles that lead to the products, and those were at most 0.5 eV lower.", "As a test of the program alone, VASP made r²SCAN+rVV10 single points on the same structures for 1099 steps of smaller fragments without spin. Its barriers differed from our DFT code's by a mean 0.004 eV (0.6% of their mean size), and by at most 0.03."], "outcome": "The top is a saddle that was converged on DFT's forces, with a negative curvature along its mode. DFT relaxations from its two sides gave the structures before and after it. Those could stop at 0.05 eV/Å, so either may be a shelf and no true minimum.", "top_above_the_reactants_eV": {"rev-vdW-DF2": 0.27, "r²SCAN+rVV10": 0.27, "optB88-vdW": 0.31, "RPBE": 0.3, "range": "0.04 eV, 14% of their mean size (0.04 eV without RPBE)"}, "top_above_the_free_molecule_eV": {"rev-vdW-DF2": -1.12, "r²SCAN+rVV10": -1.4, "optB88-vdW": -0.94, "RPBE": -0.14, "range": "1.26 eV, 140% of their mean size (0.46 eV without RPBE)", "signs": "agree"}, "reaction_energy_eV": {"rev-vdW-DF2": -0.23, "r²SCAN+rVV10": -0.25, "optB88-vdW": -0.21, "RPBE": -0.21, "range": "0.04 eV, 18% of their mean size (0.04 eV without RPBE)", "signs": "agree"}, "rates": {"about": "By transition-state theory, at kT/h over the highest in free energy of the top and the two sides, with no tunnelling, diffusion or count of equivalent paths. Where two fragments meet, a constant is per site, and is to be multiplied by both coverages. The adsorbate's atoms vibrate harmonically on a rigid slab, with imaginary modes and those under 50 cm⁻¹ raised to that, which understates the entropy of what is loosely bound.", "°C": [200, 300, 400], "forward": {"rev-vdW-DF2_zero_point_change_to_the_top_eV": -0.13, "rev-vdW-DF2_prefactor_over_the_top_at_300_°C_per_s": "1.3e+13", "log10_rate_constant_per_s": {"rev-vdW-DF2": [11.5, 11.9, 12.1], "r²SCAN+rVV10": [11.5, 11.9, 12.1], "optB88-vdW": [11.1, 11.6, 11.9], "RPBE": [11.2, 11.6, 11.9], "range": [0.4, 0.3, 0.2], "range_without_RPBE": [0.4, 0.3, 0.2]}}, "backward": {"rev-vdW-DF2_zero_point_change_to_the_top_eV": 0.0, "rev-vdW-DF2_prefactor_over_the_top_at_300_°C_per_s": "7.9e+12", "log10_rate_constant_per_s": {"rev-vdW-DF2": [7.5, 8.4, 9.1], "r²SCAN+rVV10": [7.3, 8.3, 9.0], "optB88-vdW": [7.3, 8.3, 9.0], "RPBE": [7.3, 8.3, 9.0], "range": [0.2, 0.1, 0.1], "range_without_RPBE": [0.2, 0.1, 0.1]}}, "from_the_gas": {"about": "Of an ideal gas that is trapped at every collision, and then either leaves or takes this step, on 15 sites a nm².", "collisions_per_site_and_s_at_10_Pa": [12000.0, 11000.0, 10000.0], "log10_chance_per_collision": {"rev-vdW-DF2": [0.0, 0.0, 0.0], "r²SCAN+rVV10": [0.0, 0.0, 0.0], "optB88-vdW": [0.0, 0.0, 0.0], "RPBE": [-2.2, -2.6, -2.8], "range": [2.2, 2.6, 2.8], "range_without_RPBE": [0.0, 0.0, 0.0]}}}, "in_rev-vdW-DF2": {"apart": {"CH3CHCH2*": "C to 1 Al and 2 Co; H to 1 Co; C to 1 Co", "CH3CHCH*": "C to 1 Al and 2 Co; C to 1 Co", "H*": "H to 2 Co"}, "along_the_path": {"before": {"eV_against_the_top_on_the_structures_mesh": -0.28, "parting_C1–H3_Å": 1.17, "bonded": "C to 1 Al and 2 Co; H to 1 Co; C to 1 Co"}, "top": {"eV_against_the_top_on_the_structures_mesh": 0.0, "parting_C1–H3_Å": 1.68, "bonded": "C to 1 Al and 2 Co; H to 1 Co; C to 1 Co"}, "after": {"eV_against_the_top_on_the_structures_mesh": -0.42, "parting_C1–H3_Å": 2.84, "bonded": "C to 1 Al and 2 Co; H to 2 Co; C to 1 Co"}}, "at_the_top": {"bonds_to_the_slab_Å": {"C1–Co(s)": [1.97, 2.02], "C1–Al(s)": [2.23], "H3–Co(s)": [1.51], "C4–Co(s)": [2.07]}, "own_bonds_Å": {"C1–H2": 1.12, "C1–C4": 1.44, "C4–H5": 1.11, "C4–C6": 1.51, "C6–H7": 1.1, "C6–H8": 1.1, "C6–H9": 1.1}, "bader_charge_e": -0.75, "bader_charges_e": {"C1": -0.56, "H2": 0.01, "H3": -0.08, "C4": -0.14, "H5": -0.03, "C6": 0.03, "H7": 0.01, "H8": 0.0, "H9": -0.0}, "work_function_eV": {"clean": 5.0, "with_it": 4.43}, "d_band_centre_of_the_bonded_atoms_when_clean_eV": -0.72, "largest_move_of_a_slab_atom_Å": 0.2, "wavenumbers_cm-1": "697i 70 141 188 250 274 354 373 461 583 821 882 929 1005 1036 1176 1189 1346 1355 1421 1431 1887 2792 2861 2917 2983 3010", "structure_Å": "C1 0.00 0.00 1.38; H2 0.70 -0.61 2.00; H3 -1.45 -0.85 1.42; C4 -0.22 1.32 1.92; H5 -1.28 1.61 2.07; C6 0.65 1.86 3.03; H7 0.64 2.96 3.04; H8 0.29 1.51 4.01; H9 1.70 1.54 2.91; Al(s) 1.43 -0.90 -0.08; Co(s) -1.11 -0.79 -0.05; Co(s) 0.44 1.37 -0.04"}}, "notes": ["No barrier was sought between the gas and its adsorbed state."], "run_times": ["a search for a fragment's poses with the learned potential PET-MAD (73 atoms): 408 s on 16 vCPUs (AMD EPYC).", "a search for a step's saddles with the learned potential PET-MAD (73 atoms): 536 s on 16 vCPUs (AMD EPYC).", "rev-vdW-DF2 search for a saddle and its ends in our DFT code, with the learned potential PET-MAD choosing the steps (73 atoms): 521 s on 16 vCPUs (AMD EPYC).", "rev-vdW-DF2 relaxation of a slab in our DFT code (64 atoms): 17 s on 16 vCPUs (AMD EPYC).", "rev-vdW-DF2 single point on a slab in our DFT code, with a search for lower electronic states, 3 runs (64 to 73 atoms): 11 to 378 s each on 16 vCPUs (AMD EPYC).", "r²SCAN+rVV10 single point on a slab in our DFT code, with a search for lower electronic states, 2 runs (64 to 73 atoms): 62 to 124 s each on 16 vCPUs (AMD EPYC).", "optB88-vdW single point on a slab in our DFT code, with a search for lower electronic states, 2 runs (64 to 73 atoms): 23 to 44 s each on 16 vCPUs (AMD EPYC).", "RPBE single point on a slab in our DFT code, with a search for lower electronic states, 2 runs (64 to 73 atoms): 15 to 39 s each on 16 vCPUs (AMD EPYC).", "searches for saddles and their ends with a learned potential, and not DFT (73 atoms): 15 s on one shared H100.", "rev-vdW-DF2 force constants of an adsorbate by finite differences in our DFT code, 2 runs (73 atoms): 293 to 374 s each on 16 vCPUs (AMD EPYC)."]}